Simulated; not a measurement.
{"formula": "AuBrF2", "space_group": "C2/m", "property": "effective masses", "method": {"name": "r²SCAN+rVV10 without spin–orbit coupling or phonons, as the bare bands' conductivity masses, averaged over each edge's carriers at 300 K", "program": "The DFT code and BoltzTraP2 26.3.1"}, "notes": ["A carrier's mass is the harmonic mean over directions.", "The distance to the next band is the least at one k-point, among the states within 0.1 eV of the edge.", "Coordinates of k are in the reciprocal axes of the conventional cell.", "The remaining notes are on the crystal's structure and ground state.", "Another structure of this formula may hold other molecules, as an isomer does, and then isn't a form of the same compound."], "caution": "Some of these results are doubtful; see the notes after them.", "structure": {"cell": {"a": 6.864, "b": 9.87, "c": 4.743, "beta": 104.48}, "sites": [["Au", "4g", 0, 0.1762, 0], ["Br", "4i", 0.1998, 0, 0.2907], ["F", "8j", 0.1598, 0.318, 0.2352]], "relaxed_in": "r²SCAN+rVV10", "starting_structure": "a calculated one, made by putting other elements into a structure from the Materials Project or the Crystallography Open Database and relaxing it with the learned potential PET-OMat"}, "values": {"electron_mass_mₑ": 0.84, "electron_masses_by_direction_mₑ": {"along b": 0.55, "at 25° from [101]": 0.59, "at 3° from [10−1]": 15}, "electron_density_of_states_mass_mₑ": 1.5, "effective_density_of_conduction_states_at_300_K_per_cm3": 4.5e+19, "conduction_bottom_at": "zone-boundary point k = (0, 1, 0.5)", "distance_to_the_next_conduction_band_eV": 0.15, "hole_mass_mₑ": 5.3, "hole_masses_by_direction_mₑ": {"along b": 4.2, "at 2° from a": 4.3, "at 2° from the normal to the ab plane": 11}, "hole_density_of_states_mass_mₑ": 8.9, "effective_density_of_valence_states_at_300_K_per_cm3": 6.6e+20, "valence_top_at": "near k = (0.06, 1, 0.16)", "distance_to_the_next_valence_band_eV": 0.11}, "ground_state": {"method": "r²SCAN+rVV10", "program": "dft", "energy_above_hull_meV_per_atom": 7, "magnetic_order": "none"}, "notes_on_the_results": {"notes": ["The gap of these bands, 1.58 eV, is well under HSE06's with spin–orbit coupling, 2.65, so their edges may be other states than the real ones, or have other shapes.", "The remaining notes are on the crystal's structure and ground state.", "The crystal lies 7 meV per atom above another structure of this formula, one from OQMD in space group Pnna.", "In our tests on crystals of molecules, so narrow a gap in r²SCAN+rVV10 was typically 25 to 40% narrower than HSE06's."], "on_the_method": {"known_error": "We have no test on crystals of molecules or on bands as narrow as its holes', whose masses depend strongly on the functional, and whose real carriers often hop as small polarons."}}, "run_times": {"this_property": ["r²SCAN+rVV10 single point with band energies, 2 runs (8 atoms, 80 k-points): 9 s (bands at 1 k-point) and 32 s (bands at 97 k-points) on 4 vCPUs (Intel Xeon).", "r²SCAN+rVV10 single point with band energies, 4 runs (8 atoms, 80 k-points): from 5 s (bands at 255 k-points) to 13 s (bands at 295 k-points) on 16 vCPUs (Intel Xeon), summing to 39 s.", "BoltzTraP2, band interpolation and Boltzmann transport (8 atoms, 5 bands, 607 irreducible k-points): 8 s on 4 vCPUs (Intel Xeon).", "Together these used 14 vCPU-minutes."]}}